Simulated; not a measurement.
{"series": "Core levels of the products of the adsorption of EtSH on bare Al₂O₃", "what_changes": "its form and face", "about": "These values are gathered from the members' own records, and the series may have further members that aren't given here. A pair of members is compared in the methods that have both. The methods disagree on it if two put it in opposite orders, each by more than any stated margin, and it's otherwise too close to tell if one is within that margin. Signs are counted likewise. A percentage is null where the mean size is within the margin. Agreement between methods doesn't show that they're right.", "quantities": [{"quantity": "S 2p3/2 binding energy from the clean face's vacuum level, in eV", "methods_and_checks": ["Plane-wave PAW DFT in VASP 6.6.1, as the difference of total energies with and without a core hole, corrected on a surface for the hole's periodic images. Each functional takes the same structure, which r²SCAN+rVV10 in our DFT code relaxed, mostly from a learned potential's proposal. Each element's binding energies are tied to one measured line, so the functionals' agreement on their size shows little, and it's their changes between members that test them. The runs have a frozen core, and on our test molecules r²SCAN's 2p shifts of Al, Si, P and S were on average 6 to 7% larger than all-electron PySCF's, by up to 0.6 eV, and some metals' were off by as large a share or more. A small shift whose initial- and final-state parts nearly cancel can be off by a larger one. A member with unlike atoms of an element gives the sort that its note names. Unless the quantity names an element, that atom can be of another element from one member to the next, as the one that binds comes first. Outside metals each face has its own zero, its vacuum level, so a change of binding energy between faces includes that of their potentials, and spectra wouldn't show it as it stands. Members can differ in their site and coverage, and their own records have the known errors."], "members": [{"member": "bare α-Al₂O₃(1-102)", "note": "2p3/2 of S in C2H5S, bonded to C, and to Al of the surface; its sort is unchecked against measurements", "r²SCAN": 166.67, "HSE06": 166.66, "PBEsol": 166.81}, {"member": "bare amorphous Al₂O₃", "note": "2p3/2 of S in C2H5S, bonded to C, and to Al of the surface; its sort is unchecked against measurements", "r²SCAN": 166.98, "HSE06": 167.01, "PBEsol": 167.08}], "agreement": {"margin": 0.1, "all methods": {"on_each_member's_sign": {"agree": 2, "disagree": 0}, "on_each_pair's_order": {"agree": 1, "disagree": 0}}, "HSE06 against r²SCAN": {"on_each_member's_sign": {"agree": 2, "disagree": 0}, "on_each_pair's_order": {"agree": 1, "disagree": 0}, "mean_difference": 0.01, "mean_absolute_difference_as_percent_of_the_mean_size": 0.0, "mean_absolute_difference_in_changes_between_members_as_percent_of_their_mean_size": 12.9}, "PBEsol against r²SCAN": {"on_each_member's_sign": {"agree": 2, "disagree": 0}, "on_each_pair's_order": {"agree": 1, "disagree": 0}, "mean_difference": 0.12, "mean_absolute_difference_as_percent_of_the_mean_size": 0.1, "mean_absolute_difference_in_changes_between_members_as_percent_of_their_mean_size": 12.9}}}, {"quantity": "shift from free EtSH's S bonded to H and C, in eV", "methods_and_checks": ["Plane-wave PAW DFT in VASP 6.6.1, as the difference of total energies with and without a core hole, corrected on a surface for the hole's periodic images. Each functional takes the same structure, which r²SCAN+rVV10 in our DFT code relaxed, mostly from a learned potential's proposal. Each element's binding energies are tied to one measured line, so the functionals' agreement on their size shows little, and it's their changes between members that test them. The runs have a frozen core, and on our test molecules r²SCAN's 2p shifts of Al, Si, P and S were on average 6 to 7% larger than all-electron PySCF's, by up to 0.6 eV, and some metals' were off by as large a share or more. A small shift whose initial- and final-state parts nearly cancel can be off by a larger one. A member with unlike atoms of an element gives the sort that its note names. Unless the quantity names an element, that atom can be of another element from one member to the next, as the one that binds comes first. Outside metals each face has its own zero, its vacuum level, so a change of binding energy between faces includes that of their potentials, and spectra wouldn't show it as it stands. Members can differ in their site and coverage, and their own records have the known errors."], "members": [{"member": "bare α-Al₂O₃(1-102)", "note": "2p3/2 of S in C2H5S, bonded to C, and to Al of the surface; counted from free EtSH's S bonded to H and C; its sort is unchecked against measurements", "r²SCAN": -2.5, "HSE06": -2.54, "PBEsol": -2.41}, {"member": "bare amorphous Al₂O₃", "note": "2p3/2 of S in C2H5S, bonded to C, and to Al of the surface; counted from free EtSH's S bonded to H and C; its sort is unchecked against measurements", "r²SCAN": -2.19, "HSE06": -2.18, "PBEsol": -2.14}], "agreement": {"margin": 0.1, "all methods": {"on_each_member's_sign": {"agree": 2, "disagree": 0}, "on_each_pair's_order": {"agree": 1, "disagree": 0}}, "HSE06 against r²SCAN": {"on_each_member's_sign": {"agree": 2, "disagree": 0}, "on_each_pair's_order": {"agree": 1, "disagree": 0}, "mean_difference": -0.015, "mean_absolute_difference_as_percent_of_the_mean_size": 1.1, "mean_absolute_difference_in_changes_between_members_as_percent_of_their_mean_size": 16.1}, "PBEsol against r²SCAN": {"on_each_member's_sign": {"agree": 2, "disagree": 0}, "on_each_pair's_order": {"agree": 1, "disagree": 0}, "mean_difference": 0.07, "mean_absolute_difference_as_percent_of_the_mean_size": 3.0, "mean_absolute_difference_in_changes_between_members_as_percent_of_their_mean_size": 12.9}}}, {"quantity": "C 1s binding energy from the clean face's vacuum level, in eV", "methods_and_checks": ["Plane-wave PAW DFT in VASP 6.6.1, as the difference of total energies with and without a core hole, corrected on a surface for the hole's periodic images. Each functional takes the same structure, which r²SCAN+rVV10 in our DFT code relaxed, mostly from a learned potential's proposal. Each element's binding energies are tied to one measured line, so the functionals' agreement on their size shows little, and it's their changes between members that test them. The runs have a frozen core, and on our test molecules r²SCAN's 2p shifts of Al, Si, P and S were on average 6 to 7% larger than all-electron PySCF's, by up to 0.6 eV, and some metals' were off by as large a share or more. A small shift whose initial- and final-state parts nearly cancel can be off by a larger one. A member with unlike atoms of an element gives the sort that its note names. Unless the quantity names an element, that atom can be of another element from one member to the next, as the one that binds comes first. Outside metals each face has its own zero, its vacuum level, so a change of binding energy between faces includes that of their potentials, and spectra wouldn't show it as it stands. Members can differ in their site and coverage, and their own records have the known errors."], "members": [{"member": "bare α-Al₂O₃(1-102)", "note": "1s of C in C2H5S, bonded to 2 H, C and S; its sort is unchecked against measurements", "r²SCAN": 290.3, "HSE06": 290.28, "PBEsol": 290.32}, {"member": "bare amorphous Al₂O₃", "note": "1s of C in C2H5S, bonded to 2 H, C and S; its sort is unchecked against measurements", "r²SCAN": 290.34, "HSE06": 290.36, "PBEsol": 290.34}], "agreement": {"margin": 0.1, "all methods": {"on_each_member's_sign": {"agree": 2, "disagree": 0}, "on_each_pair's_order": {"agree": 0, "disagree": 0, "too_close_to_tell": 1}}, "HSE06 against r²SCAN": {"on_each_member's_sign": {"agree": 2, "disagree": 0}, "on_each_pair's_order": {"agree": 0, "disagree": 0, "too_close_to_tell": 1}, "mean_difference": 0.0, "mean_absolute_difference_as_percent_of_the_mean_size": 0.0, "mean_absolute_difference_in_changes_between_members_as_percent_of_their_mean_size": null}, "PBEsol against r²SCAN": {"on_each_member's_sign": {"agree": 2, "disagree": 0}, "on_each_pair's_order": {"agree": 0, "disagree": 0, "too_close_to_tell": 1}, "mean_difference": 0.01, "mean_absolute_difference_as_percent_of_the_mean_size": 0.0, "mean_absolute_difference_in_changes_between_members_as_percent_of_their_mean_size": null}}}, {"quantity": "shift from free EtSH's C bonded to 2 H, C and S, in eV", "methods_and_checks": ["Plane-wave PAW DFT in VASP 6.6.1, as the difference of total energies with and without a core hole, corrected on a surface for the hole's periodic images. Each functional takes the same structure, which r²SCAN+rVV10 in our DFT code relaxed, mostly from a learned potential's proposal. Each element's binding energies are tied to one measured line, so the functionals' agreement on their size shows little, and it's their changes between members that test them. The runs have a frozen core, and on our test molecules r²SCAN's 2p shifts of Al, Si, P and S were on average 6 to 7% larger than all-electron PySCF's, by up to 0.6 eV, and some metals' were off by as large a share or more. A small shift whose initial- and final-state parts nearly cancel can be off by a larger one. A member with unlike atoms of an element gives the sort that its note names. Unless the quantity names an element, that atom can be of another element from one member to the next, as the one that binds comes first. Outside metals each face has its own zero, its vacuum level, so a change of binding energy between faces includes that of their potentials, and spectra wouldn't show it as it stands. Members can differ in their site and coverage, and their own records have the known errors."], "members": [{"member": "bare α-Al₂O₃(1-102)", "note": "1s of C in C2H5S, bonded to 2 H, C and S; counted from free EtSH's C bonded to 2 H, C and S; its sort is unchecked against measurements", "r²SCAN": -1.24, "HSE06": -1.27, "PBEsol": -1.26}, {"member": "bare amorphous Al₂O₃", "note": "1s of C in C2H5S, bonded to 2 H, C and S; counted from free EtSH's C bonded to 2 H, C and S; its sort is unchecked against measurements", "r²SCAN": -1.2, "HSE06": -1.2, "PBEsol": -1.25}], "agreement": {"margin": 0.1, "all methods": {"on_each_member's_sign": {"agree": 2, "disagree": 0}, "on_each_pair's_order": {"agree": 0, "disagree": 0, "too_close_to_tell": 1}}, "HSE06 against r²SCAN": {"on_each_member's_sign": {"agree": 2, "disagree": 0}, "on_each_pair's_order": {"agree": 0, "disagree": 0, "too_close_to_tell": 1}, "mean_difference": -0.015, "mean_absolute_difference_as_percent_of_the_mean_size": 1.2, "mean_absolute_difference_in_changes_between_members_as_percent_of_their_mean_size": null}, "PBEsol against r²SCAN": {"on_each_member's_sign": {"agree": 2, "disagree": 0}, "on_each_pair's_order": {"agree": 0, "disagree": 0, "too_close_to_tell": 1}, "mean_difference": -0.035, "mean_absolute_difference_as_percent_of_the_mean_size": 2.9, "mean_absolute_difference_in_changes_between_members_as_percent_of_their_mean_size": null}}}, {"quantity": "shift from free EtSH's C bonded to 3 H and C, in eV", "methods_and_checks": ["Plane-wave PAW DFT in VASP 6.6.1, as the difference of total energies with and without a core hole, corrected on a surface for the hole's periodic images. Each functional takes the same structure, which r²SCAN+rVV10 in our DFT code relaxed, mostly from a learned potential's proposal. Each element's binding energies are tied to one measured line, so the functionals' agreement on their size shows little, and it's their changes between members that test them. The runs have a frozen core, and on our test molecules r²SCAN's 2p shifts of Al, Si, P and S were on average 6 to 7% larger than all-electron PySCF's, by up to 0.6 eV, and some metals' were off by as large a share or more. A small shift whose initial- and final-state parts nearly cancel can be off by a larger one. A member with unlike atoms of an element gives the sort that its note names. Unless the quantity names an element, that atom can be of another element from one member to the next, as the one that binds comes first. Outside metals each face has its own zero, its vacuum level, so a change of binding energy between faces includes that of their potentials, and spectra wouldn't show it as it stands. Members can differ in their site and coverage, and their own records have the known errors."], "members": [{"member": "bare α-Al₂O₃(1-102)", "note": "1s of C in C2H5S, bonded to 3 H and C; counted from free EtSH's C bonded to 3 H and C; its sort is unchecked against measurements", "r²SCAN": -0.9, "HSE06": -0.92, "PBEsol": -0.94}, {"member": "bare amorphous Al₂O₃", "note": "1s of C in C2H5S, bonded to 3 H and C; counted from free EtSH's C bonded to 3 H and C; its sort is unchecked against measurements", "r²SCAN": -1.13, "HSE06": -1.13, "PBEsol": -1.18}], "agreement": {"margin": 0.1, "all methods": {"on_each_member's_sign": {"agree": 2, "disagree": 0}, "on_each_pair's_order": {"agree": 1, "disagree": 0}}, "HSE06 against r²SCAN": {"on_each_member's_sign": {"agree": 2, "disagree": 0}, "on_each_pair's_order": {"agree": 1, "disagree": 0}, "mean_difference": -0.01, "mean_absolute_difference_as_percent_of_the_mean_size": 1.0, "mean_absolute_difference_in_changes_between_members_as_percent_of_their_mean_size": 8.7}, "PBEsol against r²SCAN": {"on_each_member's_sign": {"agree": 2, "disagree": 0}, "on_each_pair's_order": {"agree": 1, "disagree": 0}, "mean_difference": -0.045, "mean_absolute_difference_as_percent_of_the_mean_size": 4.4, "mean_absolute_difference_in_changes_between_members_as_percent_of_their_mean_size": 4.3}}}, {"quantity": "shift from the substrate's own line, of a surface atom that the species has changed, in eV", "methods_and_checks": ["Plane-wave PAW DFT in VASP 6.6.1, as the difference of total energies with and without a core hole, corrected on a surface for the hole's periodic images. Each functional takes the same structure, which r²SCAN+rVV10 in our DFT code relaxed, mostly from a learned potential's proposal. Each element's binding energies are tied to one measured line, so the functionals' agreement on their size shows little, and it's their changes between members that test them. The runs have a frozen core, and on our test molecules r²SCAN's 2p shifts of Al, Si, P and S were on average 6 to 7% larger than all-electron PySCF's, by up to 0.6 eV, and some metals' were off by as large a share or more. A small shift whose initial- and final-state parts nearly cancel can be off by a larger one. A member with unlike atoms of an element gives the sort that its note names. Unless the quantity names an element, that atom can be of another element from one member to the next, as the one that binds comes first. Outside metals each face has its own zero, its vacuum level, so a change of binding energy between faces includes that of their potentials, and spectra wouldn't show it as it stands. Members can differ in their site and coverage, and their own records have the known errors."], "members": [{"member": "bare α-Al₂O₃(1-102)", "note": "2p3/2 of surface Al bonded to 5 O, and to S of the species; its sort is unchecked against measurements", "r²SCAN": -0.26, "HSE06": -0.22, "PBEsol": -0.23}, {"member": "bare amorphous Al₂O₃", "note": "2p3/2 of surface Al bonded to 3 O, and to S of the species; its sort is unchecked against measurements", "r²SCAN": -0.68, "HSE06": -0.67, "PBEsol": -0.6}], "agreement": {"margin": 0.1, "all methods": {"on_each_member's_sign": {"agree": 2, "disagree": 0}, "on_each_pair's_order": {"agree": 1, "disagree": 0}}, "HSE06 against r²SCAN": {"on_each_member's_sign": {"agree": 2, "disagree": 0}, "on_each_pair's_order": {"agree": 1, "disagree": 0}, "mean_difference": 0.025, "mean_absolute_difference_as_percent_of_the_mean_size": 5.3, "mean_absolute_difference_in_changes_between_members_as_percent_of_their_mean_size": 7.1}, "PBEsol against r²SCAN": {"on_each_member's_sign": {"agree": 2, "disagree": 0}, "on_each_pair's_order": {"agree": 1, "disagree": 0}, "mean_difference": 0.055, "mean_absolute_difference_as_percent_of_the_mean_size": 11.7, "mean_absolute_difference_in_changes_between_members_as_percent_of_their_mean_size": 11.9}}}]}